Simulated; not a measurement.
{"formula": "Ac2CuOsO8", "space_group": "P-1", "property": "refractive index and optical absorption", "method": {"name": "r²SCAN by independent particles, moved to HSE06's gap, without excitons, local fields, phonons or spin–orbit coupling", "program": "dft", "known_error": "We have no test on magnets, and in our tests on 54 other crystals with direct gaps over 1.2 eV, it missed the refractive index measured below the gap by 3% on average."}, "notes": ["HSE06 can hold up moments and open a false gap in a compound of more than divalent copper that is really a metal.", "The onsets share the error of HSE06's gap. In our tests on nine magnetic oxides of copper, HSE06's gap was always wider than the measured one, by 1.4 eV on average.", "The remaining notes are on the crystal's structure and ground state.", "r²SCAN can choose the wrong magnetic order, or give one to a crystal that really has none."], "caution": "Some of these results are doubtful; see the notes after them.", "structure": {"cell": {"a": 4.41, "b": 5.412, "c": 7.083, "alpha": 83.36, "beta": 86.67, "gamma": 83.31}, "sites": [["Cu", "1a", 0, 0, 0], ["Ac", "2i", 0.3003, 0.4776, 0.7619], ["Os", "1b", 0, 0, 0.5], ["O", "2i", 0.1801, 0.0116, 0.7399], ["O", "2i", 0.2061, 0.257, 0.3829], ["O", "2i", 0.2037, 0.6806, 0.058], ["O", "2i", 0.3037, 0.7615, 0.4396]], "relaxed_in": "r²SCAN", "starting_structure": "a calculated one from the Alexandria database"}, "values": {"refractive_index_at_long_wavelengths": 3.4, "electronic_permittivity": 12.3, "refractive_index_at_589_nm": 2.8, "refractive_index_at_589_nm_by_polarisation": {"nearly perpendicular to the ab plane": 2.19, "at 23° from a": 2.98, "at 30° from b": 3.21}, "birefringence_at_long_wavelengths": 1.877, "birefringence_at_589_nm": 1.022, "abbe_number": null, "onset_of_direct_absorption_at_1_per_μm_eV": 1.01, "onset_above_band_gap_eV": 0.06, "onset_of_direct_absorption_at_10_per_μm_eV": 1.06, "direct_absorption_at_589_nm_per_μm": 14, "efficiency_of_an_ideal_solar_cell_0.5_μm_thick_by_direct_absorption_percent": 29.2}, "ground_state": {"method": "r²SCAN", "program": "dft", "energy_above_hull_meV_per_atom": 46, "magnetic_order": "antiferromagnetic"}, "notes_on_the_results": {"notes": ["Every transition is moved up by 0.72 eV, which makes the least direct gap 1.01 eV, as in HSE06. The band gap in HSE06 is 0.96 eV, and without phonons nothing is absorbed between the two.", "The transition across r²SCAN's least direct gap is weak: its Kane energy 2|p|²/m is 0.24 eV, as a mean over polarisations. No transition at that point up to 3.0 eV higher has a mean Kane energy of 1 eV. But absorption is strong just above that gap, so the transition across the least direct gap doesn't describe the edge.", "The polarisations' onsets lie close together: their spread, from where one reaches 1 per μm to where all do, is 0.07 eV.", "Up to 8 eV, the mean ε₂, smoothed by 0.1 eV, has peaks of 27 at 1.2 eV and 8.0 at 3.3 eV.", "Light of 589 nm lies above the direct gap, so the index there is the real part of a complex one, which we haven't tested and which can change fast with the wavelength. The mean index rises by 0.6921 from 656 to 486 nm, for an Abbe number of 2.6, which doesn't count, since the crystal absorbs at or near those wavelengths.", "The mean indices, the absorption, its onsets and the efficiency are from n and k averaged over the three principal polarisations, whose permittivities are the eigenvalues of the complex tensor. The electronic permittivity is the mean of those eigenvalues in the static limit, and so needn't be the mean index squared. At 589 nm the three polarisations have indices of 2.24, 2.98 and 3.16, and coefficients 4πk/λ of 29, 5.3 and 7.8 per μm. The principal polarisations aren't all linear here, so their indices differ from those of linear ones, which give the birefringence. Where the polarisations differ much, a real film or powder can be far from their mean, depending on its grains' size and orientation.", "Sunlight (AM1.5G) offers 50.5 mA/cm² above the band gap of 0.96 eV, of which a film 500 nm thick on a mirror, with no reflection at its front, absorbs 47.4 by direct transitions. With only the radiative loss of a perfect absorber with that gap, a film's efficiency would be 29.2%. That is as uncertain as the absorption near the edge.", "The shift exceeds the gap that it corrects, so the strength of the absorption near the edge is uncertain. Where that absorption is strong, the index is uncertain too, even at long wavelengths. In a magnet one shift for all transitions is crude, and those within an ion's own shell, which colour many such crystals, are missing. If p, d or f levels of Os form a band edge, spin–orbit coupling mixes them, which can brighten a weak or forbidden transition, though not one that parity forbids.", "The remaining notes are on the crystal's structure and ground state.", "Without a U, the gap in r²SCAN of a compound with moments on an open d shell can be several times too narrow."]}, "run_times": {"this_property": ["HSE06 single point with band energies, 2 runs (24 atoms, 12 k-points, bands at 9 k-points, spin-polarised): 61 to 78 s each on 32 vCPUs (Intel Xeon).", "PBEsol+U single point, 2 runs (24 atoms, 12 k-points, spin-polarised): 30 to 32 s each on 4 vCPUs (Intel Xeon).", "PBEsol+U search for the lowest filling of the orbitals (24 atoms, 12 k-points, spin-polarised, light settings): 51 s on 4 vCPUs (Intel Xeon).", "r²SCAN single point with independent-particle optics, 2 runs (24 atoms, 288 k-points, spin-polarised): 2.1 min (1 k-point for the optics, 86 empty bands) and 71 min (130 empty bands, k·p interpolation between the k-points) on 16 vCPUs.", "Together these used 21 vCPU-hours."]}}